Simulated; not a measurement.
{"formula": "Tl2Ni(H2P2O7)2·2H2O", "space_group": "P-1", "property": "dielectric response", "method": {"name": "r²SCAN+U+rVV10 (U = 2.4 eV on Ni) finite displacements for the vibrations and the Born charges, by forces and Berry phases, and HSE06 perturbation theory for the electronic permittivity, at 0 K, in its magnetic order", "program": "dft", "known_error": "In our tests of this method on magnetic insulators in which HSE06 gave a value, most of them with a U, the electronic permittivity was typically 5% from the measured one (12 crystals, whose mean errors reached 10%), and the static one typically 7% (15, many measured at room temperature, whose mean errors reached 21%), but no tested crystal was molecular or hydrogen-bonded."}, "notes": ["Perturbation theory here doesn't take r²SCAN with spin, so the electronic permittivity is HSE06's, on the same structure.", "Any group that turns in the real crystal, and would add to the static permittivity, is held here in one orientation.", "The indices and the reflectance, at normal incidence, hold well below the gap and above the vibrations, and the polarisability is by Clausius and Mossotti's relation. A single permittivity is a mean over directions, and the single index and the reflectance follow from the mean electronic permittivity. The principal indices are listed lowest first, and the birefringence is their spread.", "Tensors have x along a and y in the plane of a and b, and a Born tensor is that of the atom at its site's listed position, with a row for each direction of the field. An element's sites are numbered in the structure's order.", "The listed frequencies are harmonic, at Γ and transverse, with each degenerate set given once. Stability away from Γ wasn't calculated.", "The values leave out spin–orbit coupling.", "The remaining notes are on the crystal's structure and ground state.", "In our tests on oxides of divalent Mn or Ni, the gap in r²SCAN with a U was mostly too narrow, by up to 1.8 eV.", "With spin–orbit coupling a gap in r²SCAN+U+rVV10 is usually too narrow, so it needn't be nearer the real one than the gap without.", "r²SCAN+U+rVV10 can choose the wrong magnetic order, or give one to a crystal that really has none."], "caution": "Some of these results are doubtful; see the notes after them.", "structure": {"cell": {"a": 6.87, "b": 7.221, "c": 7.588, "alpha": 80.85, "beta": 70.3, "gamma": 85.49}, "sites": [["Tl", "2i", 0.4102, 0.7844, 0.1981], ["Ni", "1a", 0, 0, 0], ["H", "2i", 0.1117, 0.3312, 0.803], ["H", "2i", 0.1097, 0.1931, 0.6603], ["H", "2i", 0.2406, 0.4681, 0.0513], ["H", "2i", 0.4118, 0.2279, 0.4342], ["P", "2i", 0.1488, 0.2286, 0.2713], ["P", "2i", 0.2689, 0.7027, 0.7372], ["O", "2i", 0.0406, 0.2244, 0.7886], ["O", "2i", 0.0946, 0.7324, 0.6346], ["O", "2i", 0.1842, 0.1104, 0.1162], ["O", "2i", 0.2368, 0.51, 0.8527], ["O", "2i", 0.2238, 0.1455, 0.432], ["O", "2i", 0.2496, 0.4238, 0.184], ["O", "2i", 0.2627, 0.8629, 0.8436], ["O", "2i", 0.4651, 0.7058, 0.558]], "relaxed_in": "r²SCAN+U+rVV10 (U = 2.4 eV on Ni)", "starting_structure": "a calculated one from the Materials Project"}, "values": {"static_permittivity": 7.96, "electronic_permittivity": 2.69, "ionic_permittivity": 5.27, "refractive_index": 1.64, "principal_refractive_indices": [1.629, 1.638, 1.656], "birefringence": 0.027, "reflectance_below_the_gap": 0.059, "electronic_polarisability_Å3_per_formula_unit": 30.1, "static_permittivity_tensor": [[9.1, 0.06, 0.67], [0.06, 7.58, -0.44], [0.67, -0.44, 7.21]], "electronic_permittivity_tensor": [[2.71, 0, 0.04], [0, 2.68, 0.01], [0.04, 0.01, 2.69]], "born_charges_e": [{"site": "Tl", "mean": 1.76, "tensor": [[1.81, -0.19, 0.09], [-0.2, 1.79, -0.03], [0.13, -0.08, 1.68]]}, {"site": "Ni", "mean": 2.08, "tensor": [[2.07, 0.01, 0.16], [-0.06, 2.17, 0.24], [0.08, 0.11, 2.01]]}, {"site": "H1", "mean": 0.63, "tensor": [[0.63, 0.37, 0.11], [0.4, 0.97, 0.17], [0.07, 0.09, 0.28]]}, {"site": "H2", "mean": 0.67, "tensor": [[0.36, -0.02, 0.03], [-0.03, 0.37, 0.22], [-0.04, 0.36, 1.28]]}, {"site": "H3", "mean": 0.85, "tensor": [[0.44, -0.09, 0.34], [-0.23, 0.5, -0.57], [0.42, -0.19, 1.59]]}, {"site": "H4", "mean": 0.93, "tensor": [[1.96, 0.73, 0.04], [0.42, 0.5, 0.02], [0.07, 0.01, 0.33]]}, {"site": "P1", "mean": 3.51, "tensor": [[3.73, -0.29, -0.16], [0.08, 3.43, 0.17], [0.13, -0.19, 3.37]]}, {"site": "P2", "mean": 3.55, "tensor": [[3.48, -0.14, 0.19], [0.03, 3.75, -0.32], [-0.27, 0.11, 3.42]]}, {"site": "O1", "mean": -1.19, "tensor": [[-1.08, -0.19, -0.14], [-0.17, -1.2, -0.03], [-0.02, -0.07, -1.28]]}, {"site": "O2", "mean": -1.81, "tensor": [[-3.08, 0.42, 0], [0.37, -1.02, -0.03], [-0.02, -0.06, -1.33]]}, {"site": "O3", "mean": -1.7, "tensor": [[-1.52, 0.03, -0.07], [-0.1, -1.94, -0.59], [-0.17, -0.4, -1.63]]}, {"site": "O4", "mean": -1.75, "tensor": [[-1.27, 0.14, -0.27], [0.02, -2.29, 0.67], [-0.11, 0.46, -1.7]]}, {"site": "O5", "mean": -1.7, "tensor": [[-1.99, -0.09, -0.52], [-0.04, -1.15, 0], [-0.44, 0, -1.95]]}, {"site": "O6", "mean": -1.57, "tensor": [[-1.11, -0.34, 0], [-0.3, -1.94, 0.69], [-0.07, 0.56, -1.66]]}, {"site": "O7", "mean": -1.59, "tensor": [[-1.33, -0.07, -0.11], [-0.04, -1.94, -0.52], [-0.05, -0.63, -1.5]]}, {"site": "O8", "mean": -1.63, "tensor": [[-2.05, -0.3, 0.38], [-0.18, -0.92, 0.02], [0.33, -0.05, -1.91]]}], "infrared_active_frequencies_cm-1": [43, 52, 61, 75, 92, 143, 155, 178, 181, 213, 224, 243, 262, 282, 319, 340, 376, 396, 416, 457, 470, 506, 523, 562, 579, 664, 729, 778, 858, 912, 918, 940, 964, 984, 1073, 1089, 1153, 1172, 1299, 1352, 1656, 2561, 2591, 3365, 3397], "permittivity_that_each_adds": [1.18, 0.75, 0.95, 0.14, 0.17, 0.02, 0.01, 0.12, 0.12, 0.07, 0.18, 0.02, 0.06, 0.06, 0.04, 0.1, 0.1, 0.01, 0.03, 0.01, 0.19, 0.06, 0.08, 0.03, 0.01, 0.03, 0.02, 0.05, 0.0, 0.05, 0.1, 0.02, 0.04, 0.02, 0.09, 0.02, 0.06, 0.07, 0.01, 0.02, 0.0, 0.06, 0.05, 0.01, 0.02], "other_optical_frequencies_cm-1": [32, 40, 49, 63, 87, 100, 122, 126, 146, 173, 188, 211, 246, 263, 301, 320, 365, 385, 409, 449, 469, 510, 535, 544, 578, 666, 724, 788, 847, 900, 932, 957, 961, 992, 1061, 1099, 1161, 1191, 1294, 1354, 1659, 2522, 2601, 3367, 3396], "highest_polar_longitudinal_frequency_cm-1": 3433}, "ground_state": {"method": "r²SCAN+U+rVV10", "program": "dft", "energy_above_hull_meV_per_atom": 0, "magnetic_order": "ferromagnetic", "kind_of_order_is_decided_in_this_method": false}, "notes_on_the_results": {"notes": ["Of the 5.27 that the ions add to the mean permittivity, 1.18 comes from the vibration at 43 cm⁻¹ (kinetic energy 50% Tl, 31% O and 14% P), 0.95 from that at 61 cm⁻¹ (47% Tl, 35% O and 14% P) and 0.75 from that at 52 cm⁻¹ (43% Tl, 35% O and 11% Ni). The polar vibrations' mean frequency, weighted by what each adds and taken over inverse squares, is 65 cm⁻¹.", "The lowest optical vibration's kinetic energy is 97% Tl, and the highest one's 92% H.", "A proton lies in a short hydrogen bond, which harmonic vibrations describe poorly.", "The structure's symmetry forbids piezoelectricity.", "For comparison, the crystal was relaxed again and calculated wholly in PBEsol, with a U of 6.2 eV on Ni, without dispersion forces. Its volume there is 5.7% larger. Its gap on the k-mesh is then 4.49 eV. That gives a mean electronic permittivity of 2.81 and a static one of 8.02, with the lowest vibration at 30 cm⁻¹. That relaxation, and any run in PBEsol with phonons or Berry phases, count in this record's times, but not in its values.", "The remaining notes are on the crystal's structure and ground state.", "The crystal's strongest bonds, judged by their lengths, formed layers before its relaxation, and now form a three-dimensional network.", "The magnetic order is undecided, since the lowest states are too close to rank with confidence.", "The gap depends on the order: in r²SCAN+U+rVV10 and on the same k-points, another state, with opposed spins and no net moment, has a gap that is 0.06 eV wider."]}, "run_times": {"this_property": ["r²SCAN+U+rVV10 finite-difference Γ-point phonons with their ground state (31 atoms, 36 k-points, spin-polarised): 19 min on 16 vCPUs (AMD EPYC).", "r²SCAN+U+rVV10 single point with Berry-phase polarisation, 94 runs (31 atoms, 48 k-points, spin-polarised): 15 to 36 s each on 16 vCPUs, summing to 40 min.", "HSE06 single point (31 atoms, 8 k-points, spin-polarised): 29 s on 16 vCPUs (AMD EPYC).", "HSE06 DFPT permittivity and Born charges with their ground state (31 atoms, 8 k-points, further k-points of its own for the field's response, spin-polarised): 7.8 min on 16 vCPUs (AMD EPYC).", "PBEsol+U single point (31 atoms, 36 k-points, spin-polarised): 10 s on 16 vCPUs (AMD EPYC).", "PBEsol+U relaxation, 2 runs (31 atoms, spin-polarised): 33 s (120 k-points, 2 steps) and 49 s (36 k-points, 14 steps) on 16 vCPUs (AMD EPYC).", "PBEsol+U single point with band energies, 2 runs (31 atoms, 120 k-points, spin-polarised): 32 s (bands at 52 k-points) and 52 s (bands at 127 k-points) on 16 vCPUs (AMD EPYC).", "PBEsol+U DFPT Γ-point phonons, permittivity and Born charges with their ground state (31 atoms, 36 k-points, further k-points of its own for the field's response, spin-polarised): 2.9 min on 16 vCPUs (AMD EPYC).", "Together these used 19 vCPU-hours."]}}